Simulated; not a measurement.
{"formula": "SmFeO3", "space_group": "Pnma", "property": "lattice thermal conductivity", "of": {"temperature_K": 600}, "method": {"name": "the phonons' Boltzmann equation with three-phonon, four-phonon and isotope scattering but none by spins, and wave-like tunnelling between branches, on forces from r²SCAN+U", "program": "Our DFT code, phono3py 4.13 and FourPhonon 1.3, with our own scripts for the force constants", "known_error": "In our test of r²SCAN near 300 K on 7 crystals with such strongly damped phonons, it was typically a factor of 1.4 from the measured value, and mostly too low. None of those was a metal or a magnet, or held hydrogen."}, "notes": ["The conductivity is a mean over directions, for the perfect lattice as it is at 0 K, whether or not that survives to this temperature.", "The force constants were fitted to the forces in 70 randomly displaced supercells, with Born charges found by perturbation theory in our DFT code with PBEsol+U, on the crystal as relaxed in that, with a U of 3.5 eV on Fe.", "The forces are those of the antiferromagnetic state that was calculated, at 0 K. Heat that the spins carry is left out, and so is their scattering of phonons. That scattering would lower the lattice's part, above all where the spins are disordered. In our test at 300 K, MnF₂, MnO and MnTe, and NiO and Fe₂O₃ with a U, came out at 0.7 to 1.4 times their measured conductivities, but Cr₂O₃ at 3.4 times.", "The strongest bonds set the cubic forces' share, which says little of a loosely held atom.", "The carriers' medians are weighted by the heat that each mode carries, and that of the free path needn't be the product of the other two. These medians follow whichever modes still carry the heat, so more scattering can raise them.", "Branches are counted from the lowest at each wavevector.", "The phonons' mesh has 315 wavevectors, and a listed mode's share of the heat is that of all its equivalent wavevectors together. The modes nearest Γ also stand for the longer waves that the mesh misses, so their shares, and those of the lowest frequencies, depend on the mesh.", "Tunnelling between branches is in the conductivity, and is left out of the shares of the heat and of the medians.", "The 4f levels of Sm, which scatter phonons and hold heat in a real crystal, are left out.", "The heat capacity and the diffusivity too are the vibrations' alone.", "Wavevectors q are in the reciprocal axes of the conventional cell.", "Our tests of these vibrations against measurement had no crystal with a partly filled 4f shell in the core.", "The remaining notes are on the crystal's structure and ground state.", "Sm is calculated as trivalent, with its 4f electrons held in the core, so their moment and levels are left out. Its PAW file is pslibrary's, regenerated with an added f projector that was set by agreement with VASP.", "Sm's empty 4f level may really lie below the conduction band, and narrow the gap.", "In our tests on oxides, the gap in r²SCAN with a U missed measured ones by 0.5 eV on average, and was about as often too wide as too narrow.", "r²SCAN+U can choose the wrong magnetic order, or give one to a crystal that really has none."], "caution": "Some of these results are doubtful; see the notes after them.", "values": {"conductivity_W_per_m_K": 3.2, "conductivity_by_axis_W_per_m_K": {"a": 2.9, "b": 3.4, "c": 3.3}, "isotopically_pure_conductivity_W_per_m_K": 3.2, "conductivity_in_100_nm_grains_W_per_m_K": 2.5, "conductivity_by_axis_within_one_100_nm_grain_W_per_m_K": {"a": 2.4, "b": 2.7, "c": 2.5}, "frequency_below_which_heat_is_carried_in_100_nm_grains_cm-1": {"50%": 71, "90%": 314}, "percent_of_heat_by_the_lowest_three_branches_in_100_nm_grains": 65, "lattice_thermal_diffusivity_mm2_per_s": 0.95, "isochoric_heat_capacity_MJ_per_m3_K": 3.34, "heat_carriers": {"median_free_path_nm": 24, "median_speed_km_per_s": 3.0, "median_lifetime_ps": 6.8, "percent_of_heat_capacity_that_carries_half_the_heat": 0.42}, "frequency_below_which_heat_is_carried_cm-1": {"50%": 66, "90%": 254}, "percent_of_heat_by_frequency_cm-1": {"0 to 50": 33, "50 to 100": 44, "100 to 150": 5, "150 to 200": 3, "200 to 250": 5, "250 to 300": 3, "300 to 350": 1, "350 to 400": 2, "over 400": 5}, "percent_of_heat_by_branch": {"1": 18, "2": 27, "3": 29, "4": 2, "5": 1, "6": 1, "7 to 60": 22}, "modes_that_carry_the_most_heat": [{"branch": 3, "at": "q = (0, 0, 1/9)", "equivalent_wavevectors": 2, "frequency_cm-1": 44, "speed_km_per_s": 6.2, "lifetime_ps": 26, "percent_of_heat": 6.5}, {"branch": 3, "at": "q = (0, 1/5, 1/9)", "equivalent_wavevectors": 4, "frequency_cm-1": 69, "speed_km_per_s": 5.5, "lifetime_ps": 8.8, "percent_of_heat": 3.8}, {"branch": 3, "at": "q = (1/7, 1/5, 0)", "equivalent_wavevectors": 4, "frequency_cm-1": 77, "speed_km_per_s": 5.4, "lifetime_ps": 8.2, "percent_of_heat": 3.6}, {"branch": 3, "at": "q = (0, 1/5, 0)", "equivalent_wavevectors": 2, "frequency_cm-1": 54, "speed_km_per_s": 5.8, "lifetime_ps": 11, "percent_of_heat": 3.4}, {"branch": 3, "at": "q = (1/7, 1/5, 1/9)", "equivalent_wavevectors": 8, "frequency_cm-1": 86, "speed_km_per_s": 4.8, "lifetime_ps": 5.0, "percent_of_heat": 3.0}, {"branch": 3, "at": "q = (1/7, 0, 1/9)", "equivalent_wavevectors": 4, "frequency_cm-1": 67, "speed_km_per_s": 5.6, "lifetime_ps": 6.9, "percent_of_heat": 3.0}, {"branch": 2, "at": "q = (1/7, 0, 0)", "equivalent_wavevectors": 2, "frequency_cm-1": 34, "speed_km_per_s": 3.8, "lifetime_ps": 23, "percent_of_heat": 2.9}, {"branch": 3, "at": "q = (1/7, 0, 0)", "equivalent_wavevectors": 2, "frequency_cm-1": 50, "speed_km_per_s": 5.4, "lifetime_ps": 11, "percent_of_heat": 2.8}], "heat_capacity_weighted_anharmonic_linewidth_percent_of_frequency": 5.3, "cubic_forces_at_classical_thermal_displacements_percent_of_harmonic": 20, "four_phonon_percent_of_heat_carrying_phonons_scattering": 11, "tunnelling_percent_of_conductivity": 20}, "structure": {"cell": {"a": 5.626, "b": 7.716, "c": 5.384}, "sites": [["Sm", "4c", 0.061, 0.25, 0.5157], ["Fe", "4a", 0, 0, 0], ["O", "4c", 0.4697, 0.25, 0.4024], ["O", "8d", 0.2012, 0.5512, 0.3]], "relaxed_in": "r²SCAN+U (U = 2.5 eV on Fe)", "starting_structure": "a measured one from the Crystallography Open Database"}, "ground_state": {"method": "r²SCAN+U", "program": "our DFT code", "energy_above_hull_meV_per_atom": 0, "magnetic_order_without_4f_moments": "antiferromagnetic"}, "notes_on_the_results": {"notes": ["The conductivity would be 10% higher without four-phonon scattering, and unchanged in the relaxation-time approximation.", "Our own correction for the longest sound waves, which phono3py's mesh samples poorly, gives 15% of the conductivity.", "The grains' walls are taken to scatter every phonon. The conductivity in grains includes 0.64 W/(m K) of tunnelling, which was calculated again with the walls' scattering added to the modes' widths. The values by axis within one grain include tunnelling.", "Tunnelling isn't calculated again for the mean values without four-phonon scattering and with one isotope of each element, but is held at 0.64 W/(m K).", "By the fitted force constants, the lowest optical mode at Γ is 89 cm⁻¹, moving the atoms mostly along b, with 85% of its kinetic energy on Sm; and the lowest mode of the waves that double the cell, at q = (1/2, 0, 1/2), is 68 cm⁻¹, with 83% of its kinetic energy on Sm. A mode can be low because its atoms are heavy, so these shares needn't show which atom is held most loosely.", "At 600 K its phonons are strongly damped. Heat then also shifts their frequencies, which is left out, and can change the value by a third or more.", "A separate calculation of its harmonic spectrum, by frozen waves, found no imaginary mode at its own wavevectors.", "The remaining notes are on the crystal's structure and ground state.", "Learned potentials relaxed some other structures of this formula and put them higher, and DFT didn't calculate them, so one may still be lower."]}, "run_times": {"this_property": ["Drawing of randomly displaced supercells: 2 s on 4 vCPUs (AMD EPYC).", "Our DFT code, r²SCAN+U single point, 74 runs (spin-polarised): from 12 s (80 atoms, 4 k-points) to 48 s (100 atoms, 2×2×2 k-mesh) on 16 vCPUs (AMD EPYC), summing to 32 min.", "Our DFT code, PBEsol+U single point (20 atoms, 36 k-points, spin-polarised): 16 s on 4 vCPUs (AMD EPYC).", "Our DFT code, PBEsol+U single point (20 atoms, 180 k-points, spin-polarised): 26 s on 16 vCPUs (AMD EPYC).", "Our DFT code, PBEsol+U relaxation (20 atoms, 36 k-points, spin-polarised, 6 steps): 33 s on 16 vCPUs (AMD EPYC).", "Our DFT code, PBEsol+U single point with band energies, 2 runs (20 atoms, 180 k-points, spin-polarised): 16 s (bands at 20 k-points) and 40 s (bands at 102 k-points) on 16 vCPUs (AMD EPYC).", "Our DFT code, PBEsol+U DFPT permittivity and Born charges with their ground state (20 atoms, 72 k-points, 288-point k-mesh for the field's response in a reduced basis, spin-polarised): 5.1 min on 16 vCPUs (AMD EPYC).", "phono3py and FourPhonon, phonon Boltzmann transport with three-phonon scattering and randomly sampled four-phonon processes, after a fit of force constants to given forces (20 atoms, 315 three-phonon q-points): 3.7 min on 16 vCPUs (AMD EPYC).", "Together these used 11 vCPU-hours."]}}